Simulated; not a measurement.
{"formula": "La3GaO6", "space_group": "Cmc2_1", "property": "point defect", "of": {"defect": "Cr on Ga's site"}, "method": {"name": "HSE06 supercell at one k-point, with the atoms held where r²SCAN left them after a search in PBEsol, and corrected for its size", "program": "VASP 6.6.1, with our DFT code for the band gap and the permittivities, and pydefect 0.10.1 for the correction", "known_error": "Twelve levels of V to Ni in five semiconductors, none an oxide or halide, lay 0.2 eV too near the valence band on average and up to 0.75."}, "notes": ["Charges from +3 to −3 were calculated, in a supercell of 60 atoms whose images lie 9.5 Å apart. There, at one mean-value k-point, away from Γ, VASP relaxed 40 defect structures with PBEsol, and then, with r²SCAN, the best at each charge that the defect held. A relaxation stops, often at its first step in the second functional, once it is predicted to gain under 4 meV more in the first or 8 meV in the second, and that gain is counted. One that runs out of steps may have up to 50 meV left. The size correction (after Kumagai and Oba) uses a static permittivity of 16.4 to 18.5 by axis.", "Where Cr has a partly filled d or f shell, its levels are less sure, since its structures and spins come from semilocal functionals, and a hybrid too can misplace such a shell. Much of the conduction-band bottom lies on La, whose 4f levels r²SCAN misplaces, so the defect's levels are less sure than usual.", "Only the nearest neighbours are listed, so longer bonds may be left out.", "The remaining notes are on the crystal's structure and ground state.", "The gap in r²SCAN is typically 20 to 30% too narrow, by our tests."], "caution": "Some of these results are doubtful; see the notes after them.", "values": {"host_band_gap_eV": 5.48, "stable_charges": [3, 2, 1, 0, -1, -2], "transition_levels": [{"charges": "+3/+2", "above_valence_band_eV": 0.77, "below_conduction_band_eV": 4.71}, {"charges": "+2/+1", "above_valence_band_eV": 1.49, "below_conduction_band_eV": 3.99}, {"charges": "+1/0", "above_valence_band_eV": 3.22, "below_conduction_band_eV": 2.26}, {"charges": "0/-1", "above_valence_band_eV": 3.93, "below_conduction_band_eV": 1.55}, {"charges": "-1/-2", "above_valence_band_eV": 4.62, "below_conduction_band_eV": 0.86}]}, "structure": {"cell": {"a": 9.404, "b": 11.829, "c": 5.684}, "sites": [["La", "4a", 0, 0.1053, 0], ["La", "8b", 0.1937, 0.3929, 0.0375], ["Ga", "4a", 0, 0.3085, 0.5752], ["O", "4a", 0, 0.286, 0.2537], ["O", "4a", 0, 0.4547, 0.6992], ["O", "8b", 0.1516, 0.2402, 0.7365], ["O", "8b", 0.159, 0.0114, 0.2719]], "relaxed_in": "r²SCAN", "starting_structure": "a calculated one from the Materials Project"}, "ground_state": {"method": "r²SCAN", "program": "our DFT code", "energy_above_hull_meV_per_atom": 0, "magnetic_order": "none"}, "notes_on_the_results": {"notes": ["VASP then ran HSE06 on seven of the defect's structures and on the perfect cell, with the atoms held. Those are the states that were stable in r²SCAN or might become so, with any other spin that lay lowest in PBEsol but that neither of the two could hold, and the hybrid hasn't tested any other charge. The valence-band top is the perfect cell's highest level, moved by r²SCAN's step from its k-point to the true top, and the gap of 5.5 eV is HSE06's by our DFT code.", "As the Fermi level rises through the gap, the defect's charge goes from +3 to +2, then +1, then 0, then −1, then −2. (+3/+2) lies 0.77 eV above the valence-band top and 4.71 eV below the conduction-band bottom. (+2/+1) lies 1.49 eV above the valence-band top and 3.99 eV below the conduction-band bottom. (+1/0) lies 3.22 eV above the valence-band top and 2.26 eV below the conduction-band bottom. (0/−1) lies 3.93 eV above the valence-band top and 1.55 eV below the conduction-band bottom. (−1/−2) lies 4.62 eV above the valence-band top and 0.86 eV below the conduction-band bottom.", "Counting from the valence-band top, the study from r²SCAN's energies, in the same gap, has (+3/+2) at 1.27 eV; (+2/+1) at 1.87 eV; (+1/0) at 3.44 eV; (0/−1) at 4.01 eV; (−1/−2) at 4.49 eV.", "At a charge of +3, it has 4 O at 1.65 Å, where Ga had 4 O at 1.85 to 1.88 Å. At a charge of +2, with one unpaired electron and 92% of the atoms' spin on one Cr, it has 4 O at 1.69 to 1.72 Å, where Ga had 4 O at 1.85 to 1.88 Å. At a charge of +1, with two unpaired electrons and 96% of the atoms' spin on one Cr, it has 4 O at 1.78 Å, where Ga had 4 O at 1.85 to 1.88 Å. At a charge of 0, with three unpaired electrons and 95% of the atoms' spin on one Cr, it has 4 O at 1.88 Å, where Ga had 4 O at 1.85 to 1.88 Å. At a charge of −1, with four unpaired electrons and 94% of the atoms' spin on one Cr, it has 4 O at 1.92 to 2.18 Å, where Ga had 4 O at 1.85 to 1.88 Å, and lies 0.3 Å off the site.", "At a charge of +3, HSE06 leaves a force of 0.8 eV/Å, net of any in the perfect cell, on an atom, so that state might gain up to some tenths of an eV by relaxing.", "HSE06 often makes so wide a gap too narrow, by a few tenths of an eV or, in the widest, by over 2 eV, so levels may lie further from one edge or both than is given, and one just inside the true gap may be missed."]}, "run_times": {"this_property": ["Our DFT code, r²SCAN single point (20 atoms, 32 k-points): 17 s on 4 vCPUs (AMD EPYC).", "Our DFT code, HSE06 single point with band energies (20 atoms, 16 k-points, bands at 1 k-point): 1.8 min on 16 vCPUs (AMD EPYC).", "Our DFT code, r²SCAN single point with band energies (20 atoms, 54 k-points, bands at 4 k-points): 24 s on 4 vCPUs (AMD EPYC).", "Our DFT code, r²SCAN DFPT Γ-point phonons, permittivity and Born charges with their ground state (20 atoms, 32 k-points, further k-points of its own for the field's response): 55 s on 16 vCPUs (AMD EPYC).", "pydefect, finite-size charge corrections, 47 runs: 2 to 3 s each on 4 vCPUs, summing to 1.9 min.", "Its runs, timed or not, include those on the perfect crystal, and the semilocal search for the defect's structures."]}}